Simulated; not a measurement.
{"formula": "Zn3ScGaO6", "space_group": "R3m", "property": "effective masses", "method": {"name": "r²SCAN without spin–orbit coupling or phonons, as the bare bands' conductivity masses, averaged over each edge's carriers at 300 K", "program": "The DFT code and BoltzTraP2 26.3.1", "known_error": "In our tests against HSE06 with spin–orbit coupling, r²SCAN's mean masses were 8% off for the electrons of 12 semiconductors and 13% off for the holes of nine, which were mostly too light."}, "notes": ["A carrier's mass is the harmonic mean over directions.", "The distance to the next band is the least at one k-point, among the states within 0.1 eV of the edge.", "Values are capped at 50 mₑ. A heavier mass is only rough, and the interpolation's noise can make it far too light.", "Coordinates of k are in the reciprocal axes of the conventional cell.", "The remaining notes are on the crystal's structure and ground state.", "The gap of an oxide of Zn, Cd, In or tetravalent Sn in r²SCAN is often half the real one."], "values": {"electron_mass_mₑ": 0.34, "electron_masses_by_direction_mₑ": {"in the ab plane": 0.31, "along c": 0.41}, "electron_density_of_states_mass_mₑ": 0.33, "effective_density_of_conduction_states_at_300_K_per_cm3": 4.7e+18, "conduction_bottom_at": "Γ", "distance_to_the_next_conduction_band_eV": 1.39, "hole_mass_mₑ": 2.2, "hole_masses_by_direction_mₑ": {"in the ab plane": 1.5, "along c": "over 50"}, "hole_density_of_states_mass_mₑ": 4.2, "effective_density_of_valence_states_at_300_K_per_cm3": 2.1e+20, "valence_top_at": "zone-boundary point k = (0, 0, 1.5)", "distance_to_the_next_valence_band_eV": 0.0}, "structure": {"cell": {"a": 3.256, "c": 41.267}, "sites": [["Zn", "3a", 0, 0, 0], ["Zn", "3a", 0, 0, 0.1263], ["Zn", "3a", 0, 0, 0.5225], ["Sc", "3a", 0, 0, 0.2613], ["Ga", "3a", 0, 0, 0.3965], ["O", "3a", 0, 0, 0.0633], ["O", "3a", 0, 0, 0.174], ["O", "3a", 0, 0, 0.3487], ["O", "3a", 0, 0, 0.4445], ["O", "3a", 0, 0, 0.57], ["O", "3a", 0, 0, 0.9527]], "relaxed_in": "r²SCAN", "starting_structure": "a calculated one, made by putting other elements into a structure from the Materials Project or the Crystallography Open Database and relaxing it with the learned potential PET-OMat"}, "ground_state": {"method": "r²SCAN", "program": "dft", "energy_above_hull_meV_per_atom": 24, "magnetic_order": "none"}, "notes_on_the_results": {"notes": ["The valence band comes within 0.02 eV of its top at Γ too.", "Holes, whose edge lies at the zone-boundary point k = (0, 0, 1.5): 1.48 mₑ in the ab plane and 200 along c, with a harmonic mean of 2.21. Their band comes within 0.02 eV of that edge at Γ, where the gap counts as direct. Their density-of-states mass, with all bands and valleys, is 4.16 mₑ. Two bands meet at the edge."]}, "run_times": {"this_property": ["r²SCAN single point with band energies, 4 runs (11 atoms, 100 k-points): from 10 s (bands at 44 k-points) to 14 s (bands at 71 k-points) on 4 vCPUs (AMD EPYC), summing to 49 s.", "r²SCAN single point with band energies, 2 runs (11 atoms, 100 k-points, bands at 320 k-points): 15 to 16 s each on 16 vCPUs (AMD EPYC).", "BoltzTraP2, band interpolation and Boltzmann transport (11 atoms, 8 bands, 216 irreducible k-points): 20 s on 4 vCPUs (AMD EPYC).", "Together these used 13 vCPU-minutes."]}}